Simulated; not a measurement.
{"formula": "CsBa2Ta3O10", "space_group": "P4/mmm", "property": "point defect", "of": {"defect": "La on Ba's site"}, "method": {"name": "DD-RSH-CAM supercell at one k-point, with the atoms held where r²SCAN left them after a search in PBEsol, and corrected for its size", "program": "VASP 6.6.1, with our DFT code for the band gap and the permittivities, and pydefect 0.10.1 for the correction", "known_error": "Seventeen donors' levels were 0.19 eV from measured ones on average, but the six deeper than 0.1 eV were 0.4 off and the worst 1.7."}, "notes": ["Charges from +1 to −1 were calculated, in a supercell of 128 atoms whose images lie 11.2 Å apart. There, at one mean-value k-point, away from Γ, VASP relaxed ten defect structures with PBEsol, and then, with r²SCAN, the best at each charge that the defect held. A relaxation stops, often at its first step in the second functional, once it is predicted to gain under 4 meV more in the first or 8 meV in the second, and that gain is counted. One that runs out of steps may have up to 50 meV left. The size correction (after Kumagai and Oba) uses a static permittivity of 15 to 35 by axis.", "The remaining notes are on the crystal's structure and ground state.", "The gap in r²SCAN is typically 20 to 30% too narrow, by our tests."], "caution": "Some of these results are doubtful; see the notes after them.", "structure": {"cell": {"a": 3.963, "c": 15.901}, "sites": [["Cs", "1a", 0, 0, 0], ["Ba", "2g", 0, 0, 0.3566], ["Ta", "1d", 0.5, 0.5, 0.5], ["Ta", "2h", 0.5, 0.5, 0.2109], ["O", "2e", 0, 0.5, 0.5], ["O", "2h", 0.5, 0.5, 0.1001], ["O", "2h", 0.5, 0.5, 0.376], ["O", "4i", 0, 0.5, 0.2357]], "relaxed_in": "r²SCAN", "starting_structure": "a calculated one, made by putting other elements into a structure from the Materials Project or the Crystallography Open Database and relaxing it with the learned potential PET-OMat"}, "values": {"stable_charges": null, "transition_levels": null}, "ground_state": {"method": "r²SCAN", "program": "our DFT code", "energy_above_hull_meV_per_atom": 0, "magnetic_order": "none"}, "notes_on_the_results": {"notes": ["VASP then ran DD-RSH-CAM on three of the defect's structures and on the perfect cell, with the atoms held. Those are the states that were stable in r²SCAN or might become so, with any other spin that lay lowest in PBEsol but that neither of the two could hold, and the hybrid hasn't tested any other charge. The valence-band top is the perfect cell's highest level, moved by r²SCAN's step from its k-point to the true top, and the gap of 4.7 eV is DD-RSH-CAM's by our DFT code. These values leave out spin–orbit coupling, which hardly changes the ground state's gap. DD-RSH-CAM's share of exact exchange falls from 100% at short range to 25% at long range, which is the inverse of the crystal's electronic permittivity, and is half way between at 0.4 Å. Where a band edge is made of d levels whose shell isn't full, DD-RSH-CAM's gap can be far too wide: by 1 to 3 eV in the monoxides from MnO to NiO (Liu et al., 2020, J. Phys.: Condens. Matter 32, 015502). In our tests it is 0.7 eV too wide in TiO₂, whose shell is empty, and in LiCoO₂, whose cobalt has no moment, it is 6.5 eV where HSE06 gives 4.2.", "Its levels in DD-RSH-CAM aren't settled, since at a charge of 0 a carrier has a wide orbital, which in so small a cell gains up to 0.3 eV too much by exchange with itself.", "Counting from the valence-band top, the study from r²SCAN's energies, in HSE06's gap of 3.4 eV, has (+1/0) shallow, under 0.01 eV from the conduction-band bottom by a hydrogen-like model.", "These further numbers aren't settled. By DD-RSH-CAM's own states, at +1, 0 and −1, (+1/0) lies 0.26 eV below the conduction-band bottom. The energy of so spread an electron depends on the cell. At its one k-point, the perfect crystal's lowest empty level lies 0.35 eV above the conduction-band bottom, and the electron gains up to 0.35 eV by exchange with itself."]}, "run_times": {"this_property": ["Our DFT code, r²SCAN DFPT permittivity and Born charges with their ground state (16 atoms, 64 k-points, further k-points of its own for the field's response): 22 s on 16 vCPUs (Intel Xeon).", "Our DFT code, RPA@r²SCAN dielectric matrix at one q-point with its ground state (16 atoms, 4 k-points, 1,042 empty bands, 150 eV screening cutoff): 42 s on 16 vCPUs (Intel Xeon).", "Our DFT code, DD-RSH-CAM single point (16 atoms, 36 k-points): 73 s on 16 vCPUs (Intel Xeon).", "Our DFT code, DD-RSH-CAM's screened stand-in single point with band energies (16 atoms, 36 k-points, bands at 3 k-points): 1.9 min on 16 vCPUs (Intel Xeon).", "Our DFT code, HSE06 single point with band energies (16 atoms, 36 k-points, bands at 3 k-points): 77 s on 16 vCPUs (Intel Xeon).", "Our DFT code, r²SCAN single point with band energies (16 atoms, 98 k-points, bands at 4 k-points): 19 s on 4 vCPUs (Intel Xeon).", "Our DFT code, r²SCAN DFPT Γ-point phonons, permittivity and Born charges with their ground state (16 atoms, 64 k-points, further k-points of its own for the field's response): 50 s on 16 vCPUs (Intel Xeon).", "pydefect, finite-size charge corrections, 13 runs: 2 to 5 s each on 4 vCPUs, summing to 42 s.", "Its runs, timed or not, include those on the perfect crystal, and the semilocal search for the defect's structures."]}}